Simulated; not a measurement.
{"formula": "CaAlGe", "space_group": "P6_3/mmc", "property": "optical response and colour of a metal", "method": {"name": "r²SCAN", "program": "dft", "known_error": "In our tests on 21 metals, its reflectance near 633 nm missed the measured one by 4 percentage points in the median, but by 19 to 28 in copper, TiN and AuAl₂, and in an earlier test by 38 in VN."}, "notes": ["The spectrum is that of independent particles, without local fields or spin–orbit coupling. The free electrons' damping isn't calculated, but taken as 0.1 eV. The transitions between bands are smeared by 0.1 eV, and their lifetimes, which would smooth peaks and dips, are left out.", "A reflectance is a flat surface's at normal incidence, and the colour is that of its mirror reflection in daylight. They and ε are means over polarisations. The film is free-standing and has that mean ε, and the sunlight is AM1.5G. The sphere is far smaller than the wavelength, and a value for a range is a mean over photon energy. The dip is the lowest clear local minimum from 390 to 750 nm, and its place is only rough.", "The lowest plasmon is taken as the first energy at which ε₁ rises through zero with an ε₂ under 2, or under 5 if that zero is sharp. The strongest peak of energy loss can lie far higher. Over 8 eV ε₁ often grazes zero, so the plasmon can be many eV wide, and another zero could have counted. Its energy hasn't been tested against measurement."], "values": {"unscreened_plasma_energy_of_free_electrons_eV": 2.39, "least_unscreened_plasma_energy_over_polarisations_eV": 2.04, "polarisation_of_plasmon_and_onset": "across c", "lowest_plasmon_eV": 13.98, "interband_onset_eV": 0.49, "reflectance_percent": {"450 nm": 50, "550 nm": 48, "633 nm": 51, "650 nm": 52}, "permittivity_at_633_nm": {"ε1": 11, "ε2": 18}, "dip_in_reflectance": {"wavelength_nm": 410, "reflectance_percent": 46}, "interband_ε2": {"0.5 eV": 1.8, "0.75 eV": 3.1, "1 eV": 3.5, "1.25 eV": 14, "1.5 eV": 19, "2 eV": 18, "3 eV": 17, "5 eV": 6.6}, "colour_CIELAB": {"L*": 75, "a*": 2, "b*": -1, "C*": 2}, "sunlight_absorbed_by_an_opaque_piece_percent": 53, "daylight_through_a_10_nm_film_percent": 26, "width_of_hyperbolic_range_eV": 0.0, "absorption_of_a_small_sphere_in_water_um2_per_um3": {"400 to 700 nm": 12, "700 to 1350 nm": 2.1}, "mean_interband_ε2_from_800_to_2500_nm": 8.6}, "structure": {"cell": {"a": 4.237, "c": 17.334}, "sites": [["Ca", "2a", 0, 0, 0], ["Ca", "2b", 0, 0, 0.25], ["Al", "4f", "1/3", "2/3", 0.148], ["Ge", "4f", "1/3", "2/3", 0.6134]], "relaxed_in": "r²SCAN", "starting_structure": "a calculated one from the Alexandria database"}, "ground_state": {"method": "r²SCAN", "program": "dft", "energy_above_hull_meV_per_atom": 17, "magnetic_order": "none"}, "notes_on_the_results": {"notes": ["The free electrons' plasma energy is 2.39 eV (2.6 across c and 2.0 along c). The plasmon is given for light polarised across c, where the crystal conducts best. That polarisation's ε₁ first rises through zero at 0.57 eV, but with an ε₂ of 4.8 that is too damped to count as a plasmon. With such a loss a zero counts only if its width is under a fifth of its energy, and this one's width is 0.13 eV, which depends on the assumed damping. The lowest zero that is sharp, or has little loss, is the plasmon at 13.98 eV.", "Up to 8 eV, the mean ε₂ of the transitions between bands has local peaks of 21 at 1.4 eV, 25 at 2.6 eV and 21 at 3.3 eV. For light polarised across c, the ε₂ of the transitions between bands first reaches 1 at 0.49 eV. A clear window, in which it stays under 1 just above the plasmon, is looked for only where the plasmon lies under 5 eV.", "At 633 nm, by axis, ε is 19 + 19i across c and −4.5 + 18i along c. Depending on the polarisation, it reflects 49% across c and 57% along c, a contrast of 8 points.", "Between 0.5 and 5 eV, a small sphere of it in water absorbs with its most prominent peak at 0.53 eV, where its cross-section for each volume is 7.4 μm² per μm³ and ε is −2.8 + 5.4i for the polarisation that absorbs most. By 5 eV that cross-section has risen further, to 65. The sphere's plasmon needs ε₁ near −3.5 and a small ε₂.", "From 3.32 eV to 4.78 eV, ε₁ is negative for one polarisation and positive for another, and that is the widest of several such stretches. But to count as hyperbolic it has to be larger in size than ε₂ in both, and no such range is 0.05 eV wide. Within that stretch it comes nearest at 3.39 eV, where ε is −2.8 + 26i across c and 1.1 + 10i along c."]}, "run_times": {"this_property": ["r²SCAN single point with independent-particle optics (12 atoms, 300 k-points, 152 bands, k·p interpolation between the k-points): 99 s on 4 vCPUs (AMD EPYC)."]}}